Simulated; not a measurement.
{"material": "amorphous Sn₆₅In₂₉W₆ oxide", "nominal_atomic_percent": {"In": 9.95, "O": 65.69, "Sn": 22.3, "W": 2.06}, "how_its_cells_were_made": "The learned potential PET-MAD-S 1.6 cooled 6 melts of about 100 atoms (starting temperature 3600 to 4000 K) at 79 to 89 K/ps, with its pressure corrected to DFT's, to 45% of their starting temperature, and then to 300 K in a few ps. VASP, in r²SCAN+rVV10 without spin, then relaxed each glass's atoms and volume at 0 K. Springs kept the hot anions from pairing. So fast a quench leaves more disorder than a real glass has, and the composition may really crystallise or unmix.", "cell": "Number 4 of 6. One cell's values scatter about the glass's.", "atoms_in_the_cell": {"In": 10, "O": 65, "Sn": 22, "W": 2}, "structure": {"method": "A learned potential's quench, last relaxed in r²SCAN+rVV10 by our DFT code.", "cubic_cell_side_angstrom": 10.812, "positions_angstrom": {"In": [[8.71, 7.33, 3.58], [5.26, 2.43, 3.23], [3.21, 10.79, 1.86], [3.35, 4.56, 6.62], [0.54, 9.12, 8.21], [7.37, 1.35, 0.72], [1.84, 5.59, 9.02], [0.91, 8.78, 2.68], [5.51, 9.88, 9.44], [8.34, 0.67, 7.92]], "O": [[5.24, 7.92, 10.67], [10.15, 7.88, 1.48], [4.42, 8.49, 8.29], [10.5, 8.58, 4.44], [8.81, 2.72, 2.15], [1.64, 7.68, 9.25], [7.72, 8.4, 1.56], [3.41, 10.66, 6.25], [6.41, 5.89, 5.9], [1.23, 5.31, 6.74], [5.73, 0.9, 10.36], [3.34, 6.08, 10.79], [2.28, 7.98, 1.32], [10.36, 7.41, 7.43], [2.55, 3.63, 9.72], [3.41, 1.62, 3.46], [6.3, 4.21, 3.51], [1.76, 8.45, 6.36], [4.28, 6.77, 2.76], [2.97, 4.19, 2.2], [9.96, 0.74, 3.64], [8.61, 1.63, 9.78], [2.64, 9.61, 3.61], [8.58, 4.4, 10.78], [3.59, 10.06, 10.65], [5.18, 3.5, 6.44], [8.83, 5.67, 2.26], [0.82, 0.42, 5.71], [3.82, 5.72, 8.24], [1.48, 0.26, 8.36], [1.56, 6.86, 3.77], [2.41, 2.64, 6.18], [5.36, 9.01, 5.43], [0.88, 5.24, 1.19], [6.52, 6.09, 8.47], [6.2, 5.81, 0.89], [10.72, 5.1, 9.58], [1.03, 2.5, 2.4], [5.51, 3.77, 9.55], [8.89, 7.23, 10.12], [8.32, 0.87, 5.67], [7.03, 1.04, 3.01], [6.08, 2.9, 1.28], [8.77, 4.97, 7.65], [0.13, 2.36, 0.04], [8.1, 9.29, 4.34], [8.37, 3.64, 5.37], [3.55, 4.51, 4.57], [5.58, 1.1, 5.01], [9.77, 6.01, 5.12], [1.06, 10.58, 1.63], [5.29, 9.66, 2.5], [7.47, 8.22, 7.22], [6.63, 7.05, 3.53], [7.15, 2.44, 7.67], [3.22, 1.82, 0.73], [4.05, 6.89, 5.69], [6.37, 10.72, 7.69], [0.3, 3.43, 4.64], [7.63, 9.58, 9.93], [10.33, 2.79, 7.65], [8.99, 10.77, 1.16], [10.37, 9.49, 10.06], [3.88, 1.53, 8.15], [9.73, 10.09, 7.25]], "Sn": [[9.72, 3.28, 9.49], [3.19, 8.17, 10.34], [5.48, 1.51, 6.93], [5.22, 5.78, 4.26], [4.3, 2.3, 9.97], [1.8, 3.34, 0.73], [9.92, 5.95, 0.55], [5.17, 5.66, 9.93], [8.57, 6.92, 8.16], [0.59, 7.01, 5.62], [10.21, 4.23, 6.2], [7.39, 4.38, 1.68], [9.7, 10.26, 5.25], [2.5, 6.14, 2.08], [8.52, 2.11, 4.08], [6.98, 4.27, 6.94], [5.63, 7.52, 7.0], [10.51, 1.21, 1.72], [5.84, 7.75, 1.79], [3.37, 8.82, 5.23], [2.14, 3.11, 3.96], [6.36, 10.22, 4.15]], "W": [[8.94, 9.1, 0.24], [2.1, 0.91, 6.83]]}}, "density": {"method": "The volume that VASP's r²SCAN+rVV10 gave after the learned potential's quench.", "known_error": "It was 4% from the measured density (root mean square) in 45 oxide glasses and dense films.", "g_per_cm3": 6.79}, "thermal_conductivity": {"method": "Calculated by the harmonic theory of Allen and Feldman, in r²SCAN+rVV10 without spin, by our plane-wave PAW DFT code. That relaxed the cell's atoms again at its volume, to 0.003 eV/Å, and found its force constants by perturbation theory, at 500 eV and Γ. They were interpolated to 4×4×4 wavevectors, with the long-ranged forces of the Born charges. A mode's diffusivity sums its couplings to the others by the heat flux, and we gave that sum's delta function a Gaussian's standard deviation of 1 meV, which is four spacings of the lower half of the modes. The modes have Bose–Einstein statistics, and the structure is frozen at every temperature. Anharmonicity, the long free paths of sound waves, any electrons' heat and a film's interfaces are left out.", "known_error": "It usually reads low, and it failed its check on films. For about 55 bulk oxide glasses at room temperature, it gave a median 0.8 of the measured value, and 0.65 to 1.1 for eight in ten. About a quarter of those were measured as diffusivities, which we multiplied by our own heat capacities. For 19 oxide and nitride films the median was 0.8 too, but that range was 0.5 to 1.6, and it predicted the changes between one laboratory's films no better than assuming none. In–Zn and In–Ga–Zn oxides read 0.45 to 0.75, and no oxide of Hf or Zr could be checked. Other temperatures are nearly unchecked, and the cold values can be much lower still, as Si₃N₄'s was at 100 K.", "at_300_k_w_per_m_k": 0.785, "along_x_y_and_z_at_300_k_w_per_m_k": [0.804, 0.795, 0.756], "by_temperature_w_per_m_k": {"100 K": 0.435, "150 K": 0.574, "200 K": 0.67, "250 K": 0.737, "300 K": 0.785, "400 K": 0.844, "500 K": 0.877, "600 K": 0.896}}, "dielectric_response": {"method": "Perturbation theory in r²SCAN+rVV10 by our DFT code, on a shifted 2×2×2 mesh, with the ions' part from the harmonic modes at Γ. One soft mode can dominate that part in a cell.", "known_error": "These weren't themselves checked against measurements. In 356 oxide cells both constants were a median 2% above those of a method in VASP, whose static constant erred by about 25% against measured oxides. That one was 1.6 to 1.8 times too high for five of nine films with much La or Zr, and only 0.4 to 0.6 of the four highest measured constants, those of Nb₂O₅, SrTa₂O₆, LaLuO₃ and a bismuth borate.", "electronic_dielectric_constant": 4.39, "static_dielectric_constant": 17.4, "mean_born_charges_e": {"In": 3.48, "O": -2.11, "Sn": 4.12, "W": 5.83}}, "run_times": ["r²SCAN+rVV10 relaxation, perturbation theory with a field and Allen–Feldman sums in our DFT code (99 atoms): 628 s on 16 vCPUs (AMD EPYC)."]}